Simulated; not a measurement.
{"formula": "BaHgS2", "space_group": "Pmc2_1", "property": "Raman spectrum", "method": {"name": "harmonic modes at Γ, from force constants by displacements in r²SCAN+rVV10, and Born charges and Raman tensors by perturbation theory in r²SCAN, with Placzek's formula for a powder's areas at 532 nm and 300 K, off resonance", "program": "The DFT code, with our own scripts for the modes, their symmetries and their areas", "known_error": "In our tests on 40 insulators, half of 110 measured Raman lines were met within 1.4%, and nine in ten within 7%; the line of largest area was the one that is measured strongest in 8 of 10 crystals (whose spectra we took from memory), and no efficiency was set against a measured one."}, "notes": ["Strongest means of largest area. Widths aren't calculated, and a narrow line may stand taller.", "Only a few kinds of bond are examined in naming a mode's motion, so it may also stretch others.", "Stability away from Γ wasn't calculated.", "The values leave out spin–orbit coupling.", "The remaining notes are on the crystal's structure and ground state.", "The gap in r²SCAN+rVV10 is typically 20 to 30% too narrow, by our tests."], "caution": "Some of these results are doubtful; see the notes after them.", "values": {"lines_allowed_by_symmetry": 45, "strongest_line_cm-1": 310, "strongest_line_percent_of_area": 32, "strongest_line_efficiency_1e-9_per_cm_per_sr": 2700, "total_efficiency_1e-9_per_cm_per_sr": 8400, "lines": [{"frequency_cm-1": 23, "symmetry": "A2", "area_percent_of_strongest": null, "kinetic_energy_and_motion": "Hg 93%"}, {"frequency_cm-1": 24, "symmetry": "B1", "area_percent_of_strongest": null, "kinetic_energy_and_motion": "Hg 75%, Ba 16%"}, {"frequency_cm-1": 36, "symmetry": "A1", "area_percent_of_strongest": null, "kinetic_energy_and_motion": "Hg 70%, Ba 23%"}, {"frequency_cm-1": 37, "symmetry": "A2", "area_percent_of_strongest": null, "kinetic_energy_and_motion": "Hg 95%"}, {"frequency_cm-1": 39, "symmetry": "B1", "area_percent_of_strongest": null, "kinetic_energy_and_motion": "Hg 43%, Ba 43%"}, {"frequency_cm-1": 44, "symmetry": "B2", "area_percent_of_strongest": null, "kinetic_energy_and_motion": "Hg 87%"}, {"frequency_cm-1": 47, "symmetry": "A1", "area_percent_of_strongest": null, "kinetic_energy_and_motion": "Hg 64%, Ba 29%"}, {"frequency_cm-1": 51, "symmetry": "B2", "area_percent_of_strongest": 2, "kinetic_energy_and_motion": "Hg 75%, Ba 17%"}, {"frequency_cm-1": 52, "symmetry": "A1", "area_percent_of_strongest": 14, "kinetic_energy_and_motion": "Hg 76%, Ba 16%"}, {"frequency_cm-1": 54, "symmetry": "B2", "area_percent_of_strongest": "<1", "kinetic_energy_and_motion": "Hg 82%"}, {"frequency_cm-1": 58, "symmetry": "B1", "area_percent_of_strongest": 2, "kinetic_energy_and_motion": "Ba 68%, Hg 24%"}, {"frequency_cm-1": 63, "symmetry": "B2", "area_percent_of_strongest": "<1", "kinetic_energy_and_motion": "Ba 47%, Hg 42%"}, {"frequency_cm-1": 64, "symmetry": "A1", "area_percent_of_strongest": 2, "kinetic_energy_and_motion": "Hg 44%, Ba 44%"}, {"frequency_cm-1": 70, "symmetry": "A2", "area_percent_of_strongest": 2, "kinetic_energy_and_motion": "Ba 90%"}, {"frequency_cm-1": 76, "symmetry": "A1", "area_percent_of_strongest": 8, "kinetic_energy_and_motion": "Ba 82%"}, {"frequency_cm-1": 78, "symmetry": "A1", "area_percent_of_strongest": 1, "kinetic_energy_and_motion": "Ba 52%, Hg 38%"}, {"frequency_cm-1": 82, "symmetry": "B2", "area_percent_of_strongest": "<1", "kinetic_energy_and_motion": "Ba 93%"}, {"frequency_cm-1": 85, "symmetry": "A2", "area_percent_of_strongest": "<1", "kinetic_energy_and_motion": "Ba 98%"}, {"frequency_cm-1": 98, "symmetry": "B2", "area_percent_of_strongest": "<1", "kinetic_energy_and_motion": "Ba 80%, Hg 15%"}, {"frequency_cm-1": 105, "symmetry": "B2", "area_percent_of_strongest": "<1", "kinetic_energy_and_motion": "Ba 89%"}, {"frequency_cm-1": 106, "symmetry": "A1", "area_percent_of_strongest": "<1", "kinetic_energy_and_motion": "Ba 88%"}, {"frequency_cm-1": 145, "symmetry": "A2", "area_percent_of_strongest": 6, "kinetic_energy_and_motion": "S 99%"}, {"frequency_cm-1": 151, "symmetry": "B1", "area_percent_of_strongest": "<1", "kinetic_energy_and_motion": "S 97%"}, {"frequency_cm-1": 154, "symmetry": "A2", "area_percent_of_strongest": "<1", "kinetic_energy_and_motion": "S 97%"}, {"frequency_cm-1": 158, "symmetry": "A1", "area_percent_of_strongest": 6, "kinetic_energy_and_motion": "S 93%"}, {"frequency_cm-1": 163, "symmetry": "B1", "area_percent_of_strongest": 4, "kinetic_energy_and_motion": "S 76%, Ba 22%"}, {"frequency_cm-1": 165, "symmetry": "B2", "area_percent_of_strongest": 4, "kinetic_energy_and_motion": "S 90%"}, {"frequency_cm-1": 167, "symmetry": "A2", "area_percent_of_strongest": 2, "kinetic_energy_and_motion": "S 91%"}, {"frequency_cm-1": 171, "symmetry": "B2", "area_percent_of_strongest": 3, "kinetic_energy_and_motion": "S 87%"}, {"frequency_cm-1": 173, "symmetry": "A1", "area_percent_of_strongest": 10, "kinetic_energy_and_motion": "S 91%"}, {"frequency_cm-1": 174, "symmetry": "B1", "area_percent_of_strongest": 4, "kinetic_energy_and_motion": "S 87%"}, {"frequency_cm-1": 195, "symmetry": "A1", "area_percent_of_strongest": 2, "kinetic_energy_and_motion": "S 89%"}, {"frequency_cm-1": 202, "symmetry": "B2", "area_percent_of_strongest": 2, "kinetic_energy_and_motion": "S 90%"}, {"frequency_cm-1": 204, "symmetry": "A1", "area_percent_of_strongest": 4, "kinetic_energy_and_motion": "S 90%"}, {"frequency_cm-1": 206, "symmetry": "A2", "area_percent_of_strongest": 15, "kinetic_energy_and_motion": "S 95%; stretches Hg–S"}, {"frequency_cm-1": 207, "symmetry": "B1", "area_percent_of_strongest": 6, "kinetic_energy_and_motion": "S 92%; stretches Hg–S"}, {"frequency_cm-1": 216, "symmetry": "B2", "area_percent_of_strongest": 1, "kinetic_energy_and_motion": "S 97%"}, {"frequency_cm-1": 220, "symmetry": "A1", "area_percent_of_strongest": 16, "kinetic_energy_and_motion": "S 90%"}, {"frequency_cm-1": 238, "symmetry": "B2", "area_percent_of_strongest": 7, "kinetic_energy_and_motion": "S 93%"}, {"frequency_cm-1": 254, "symmetry": "A1", "area_percent_of_strongest": 49, "kinetic_energy_and_motion": "S 92%; stretches Hg–S"}, {"frequency_cm-1": 298, "symmetry": "B2", "area_percent_of_strongest": 7, "kinetic_energy_and_motion": "S 95%; stretches Hg–S"}, {"frequency_cm-1": 310, "symmetry": "A1", "area_percent_of_strongest": 100, "kinetic_energy_and_motion": "S 100%; stretches Hg–S"}, {"frequency_cm-1": 327, "symmetry": "B2", "area_percent_of_strongest": 21, "kinetic_energy_and_motion": "S 98%; stretches Hg–S"}, {"frequency_cm-1": 353, "symmetry": "A1", "area_percent_of_strongest": 1, "kinetic_energy_and_motion": "S 80%, Hg 20%; stretches Hg–S"}, {"frequency_cm-1": 355, "symmetry": "B2", "area_percent_of_strongest": 1, "kinetic_energy_and_motion": "S 81%, Hg 19%; stretches Hg–S"}], "optical_modes_by_where_symmetry_allows_them": {"Raman": "8A2", "Raman and infrared": "15A1 + 7B1 + 15B2"}, "mean_electronic_permittivity": 6.12}, "structure": {"cell": {"a": 4.218, "b": 14.363, "c": 7.337}, "sites": [["Ba", "2a", 0, 0.1015, 0], ["Ba", "2a", 0, 0.3911, 0.3221], ["Hg", "2b", 0.5, 0.142, 0.5035], ["Hg", "2b", 0.5, 0.3523, 0.8395], ["S", "2a", 0, 0.2234, 0.6155], ["S", "2b", 0.5, 0.0159, 0.2745], ["S", "2b", 0.5, 0.262, 0.1067], ["S", "2b", 0.5, 0.4688, 0.6142]], "relaxed_in": "r²SCAN+rVV10", "starting_structure": "a measured one from the Crystallography Open Database"}, "ground_state": {"method": "r²SCAN+rVV10", "program": "dft", "energy_above_hull_meV_per_atom": 0, "magnetic_order": "none"}, "notes_on_the_results": {"notes": ["Its lines under 50 cm⁻¹ aren't counted among the strongest, in the shares or in the efficiencies. They lie close to the laser's own line, and their areas go nearly as the inverse square of an unsure frequency. As calculated, and in percent of the strongest line above 50 cm⁻¹, those areas are 5 at 23, 4 at 24, 14 at 36, 50 at 37, 36 at 39, 3 at 44 and 32 at 47 cm⁻¹.", "In the vibration at 310 cm⁻¹, with the largest move of an atom taken as 0.1 Å, the first-order changes of length include −0.01 to +0.10 Å for Hg–S (2.35 to 2.55 Å long, and changing most at 2.35) and −0.03 to 0.00 Å for Ba–S (3.16 to 3.32 Å long, and changing most at 3.21).", "For the three strongest lines above 50 cm⁻¹, the sites with at least 15% of the kinetic energy are: S4 (57%) and S3 (41%) in the A1 line at 310 cm⁻¹; S2 (84%) in the A1 line at 254 cm⁻¹; S3 (68%) and S4 (29%) in the B2 line at 327 cm⁻¹. An element's sites are numbered in the structure's order.", "With a least direct gap of only 1.49 eV in r²SCAN+rVV10, the Raman strengths are rough, and in our test a gap of 1.2 eV gave ZnO the wrong strongest line. They grow fast as a gap narrows, so any error in the gap shows in them, and a laser of 2.33 eV that is near the real gap, or above it, gives other strengths, by resonance.", "Polar modes are given at their transverse frequencies, with only the Raman area that is scattered within about 15 cm⁻¹ of those. Their longitudinal and oblique waves scatter at other frequencies, up to 363 cm⁻¹, and are left out of the lines, the total and the shares."]}, "run_times": {"this_property": ["r²SCAN+rVV10 finite-difference Γ-point phonons with their ground state (16 atoms, 60 k-points): 3.3 min on 16 vCPUs (AMD EPYC).", "r²SCAN DFPT permittivity and Born charges with their ground state (16 atoms, 60 k-points, further k-points of its own for the field's response): 55 s on 16 vCPUs (AMD EPYC).", "r²SCAN DFPT Raman tensors and χ⁽²⁾ with their ground state (16 atoms, 36 k-points, 264-point k-mesh for the density and further k-points of its own for the field's response): 25 min on 16 vCPUs (Intel Xeon).", "Together these used 7.9 vCPU-hours."]}}